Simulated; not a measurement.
{"property": "hyperfine couplings of a paramagnetic defect, as ESR and ENDOR would see them", "host": "4H-SiC", "formula": "SiC", "defect": "a vacancy of C next to a vacancy of Si", "symbol": "v_C–v_Si", "charge": -3, "spin_S": "1/2", "lies_on": "the hexagonal site of C and the quasi-cubic site of Si", "method": "Every coupling is calculated by DFT, and not measured, in the plane-wave PAW program VASP 6.6.1 (a patched build), with the tensors as in Szász, Hornos, Marsman and Gali (Phys. Rev. B 88, 075202). Each is under its method's name: the screened hybrid HSE06; DD-PBE0, an unscreened hybrid with a share of 1/ε∞ = 0.151 of exact exchange (with ε∞ from r²SCAN in our DFT code); the meta-GGA r²SCAN; or the GGA PBEsol. With less exact exchange a trapped carrier tends to spread further. The cell has 160 sites, on r²SCAN's lattice from our DFT code, with the Γ point alone, a cutoff of 400 eV and the PAW files C and Si_GW. The starting structure and the spin came from an earlier search over sites, shapes and spins, in r²SCAN and HSE06 in our DFT code. HSE06 relaxed it at that spin, aiming at forces under 0.05 eV/Å. Each method was then made self-consistent at that one structure and spin, from HSE06's orbitals. To show the one k-point's error, which is probably smaller in the hybrids, PBEsol was also run on a 2×2×2 Monkhorst–Pack mesh. The contact term includes VASP's perturbative term for the core's polarisation at C, which VASP finds with a GGA's potential in every method. It leaves out the frozen core's polarisation at Si. The calculation is scalar-relativistic, with no spin–orbit coupling, and so has no g shift and no orbital term. It has no vibrations either. Nuclear spins, moments and abundances are from EasySpin's table, after Stone (IAEA INDC(NDS)-0658 and 0650).", "lab_check": "For nuclei other than transition-metal guests' own, the method passed its check against 73 measured couplings of 45 centres: HSE06's median error in a coupling's size was 7%, with 65 within 30%. DD-PBE0's was 7%, r²SCAN's 10% and PBEsol's 19%. HSE06's median error in 16 measured quadrupole couplings' sizes was 8%, and 58 of 71 centres had the point group of their source's model. Signs weren't checked, and many of the measured values were read from abstracts or from others' tables. Another 8 measured centres have no finished calculation.", "known_error": "In tests in HSE06 on a few centres, the largest coupling of the atom with the most spin changed by up to 7% in a cell twice as large (5 centres, in SiC, AlN, Si₃N₄ and HfO₂), by up to 3% with a higher cutoff and finer grids (9 centres), and by under 1% when relaxed further (10). In the first two of those tests, weaker couplings changed by up to 11% and 6%. All of those were at the Γ point. For five more centres in smaller cells of InGaZnO₄, In₂O₃ and ZnO, three of them at a mean-value point, the higher cutoff and finer grids changed none by over 4%. In narrower gaps the spin reaches further, and the errors are larger: for Se⁺ in Si, in PBEsol, 512 sites on a mesh changed the nearest Si's coupling by about 20%, and a weaker one by over a factor of two. Each PAW file was tested on a few small radicals or free ions, against all-electron X2C in PySCF in the same functional, with the coupling's operator by our own code. Each isotope below has VASP's error in a for the worst test with s-like spin, and for the worst with pure p or d spin, whose a comes from polarisation alone, where there was such a test. Those errors are percentages of the all-electron HSE06 value, and a positive one lies on the side away from zero. With p or d spin, much of r²SCAN's and PBEsol's difference from HSE06 in a is this error in the core's treatment, so b and the atoms' spins compare the functionals more fairly. The field gradients weren't tested in that way. Quadrupole couplings of B, Zn, Ga, Ge and In may be somewhat off. Searching 61 defects again, with three times the random moves, found a lower state at 7 of their 183 stable charges (4%).", "definitions": "Couplings are for H = S·A·I, with the state's whole spin S, and include the sign of the isotope's magnetic moment. The isotropic part a is the contact term. The axial part b is half of the dipolar principal value of largest size, so an axial tensor has a + 2b along its axis and a − b across it. At g = 2, 28.0 MHz splits a line by 1 mT. Vzz is the electric field gradient's principal value of largest size, and η is |Vxx − Vyy|/|Vzz|. In the methods other than HSE06, b and Vzz are from the principal values whose axes lie nearest to HSE06's. An atom's spin is the net spin, in electrons, of all the space that is nearer to it than to any other atom, so a vacancy's is shared among its neighbours. The parts by angular momentum are those within its PAW sphere, which misses much of a diffuse orbital and can take in some of a neighbour's. Places are in Å from the defect's middle. They and the axes are in the Cartesian frame of the primitive cell below. A small v is a vacancy.", "structure_in_HSE06": {"in_words": "A 4-fold site of Si is empty. A 4-fold site of C is empty. The two empty sites are 1.88 Å apart.", "atoms_as_element_x_y_z_spin": ["Si 1.36 -1.77 0.34 0.10", "Si -1.37 -1.77 0.34 0.10", "Si 0.00 -0.87 -2.25 0.40", "C 0.00 0.88 2.37 0.01", "C -1.67 1.86 -0.38 0.00", "C 1.68 1.86 -0.38 0.00"]}, "spin_on_all_atoms_by_element": {"HSE06": {"C": 0.26, "Si": 0.74}, "DD-PBE0": {"C": 0.27, "Si": 0.73}, "r²SCAN": {"C": 0.26, "Si": 0.74}, "PBEsol": {"C": 0.3, "Si": 0.7}, "PBEsol on the mesh": {"C": 0.3, "Si": 0.7}}, "isotopes": {"²⁹Si": {"I": "1/2", "γ/2π_MHz/T": -8.465, "natural_abundance_percent": 4.6832, "tests_on_radicals": {"with s-like spin": {"all_electron_a_in_HSE06_MHz": -416, "VASP's_error_percent": {"HSE06": 1, "r²SCAN": -5, "PBEsol": 2}}, "with pure p spin": {"all_electron_a_in_HSE06_MHz": -145, "VASP's_error_percent": {"HSE06": 3, "r²SCAN": -15, "PBEsol": 8}}, "VASP's_error_in_b_in_HSE06_percent": -1}}, "¹³C": {"I": "1/2", "γ/2π_MHz/T": 10.708, "natural_abundance_percent": 1.07, "tests_on_radicals": {"with s-like spin": {"all_electron_a_in_HSE06_MHz": 288, "VASP's_error_percent": {"HSE06": 1, "r²SCAN": 9, "PBEsol": 5}}, "with pure p spin": {"all_electron_a_in_HSE06_MHz": 83.2, "VASP's_error_percent": {"HSE06": 5, "r²SCAN": 40, "PBEsol": 19}}, "VASP's_error_in_b_in_HSE06_percent": 3}}}, "about_the_shells": "No symmetry was imposed on the runs. The approximate point group has those of the crystal's operations that keep the nearby atoms within 0.07 Å (0.2 Å in a flexible network, if its bonds match), and the main spins and their couplings within 15%, in HSE06 or on a mesh if one was run. Spins and tensors are averaged over it, since the supercell and its k-point often have less symmetry than the defect. Where they split like nuclei by more than that, the group found is too low. A shell is the nuclei of one element that lie about as far from the defect's middle and whose principal values match within about 5% of the largest, by symmetry or by chance. Its values are their mean, and its place, neighbours and axis are those of one of them. Only the defect's own atoms, those with the most spin and the most strongly coupled are given, and none that lies nearly as close to the defect's image in the next cell. The values are for one frozen structure, whose spin can be gathered on fewer atoms than ESR finds. A real centre that hops or tunnels between like distortions shows their average, and one on another of the host's sites may differ.", "approximate_point_group": "Cs", "shells": [{"nucleus": "²⁹Si", "count": 1, "role": "the one with the most spin in HSE06", "place_Å": "0.00 -0.87 -2.25", "neighbours": "3 C at 1.87 to 1.90 Å", "spin_on_each_atom": {"HSE06": 0.396, "DD-PBE0": 0.379, "r²SCAN": 0.399, "PBEsol": 0.325, "PBEsol on the mesh": 0.323}, "spin_in_its_sphere_in_HSE06": {"s": 0.048, "p": 0.15, "d": 0.001}, "isotropic_a_MHz": {"HSE06": -423, "DD-PBE0": -394, "r²SCAN": -458, "PBEsol": -325, "PBEsol on the mesh": -344}, "axial_b_MHz": {"HSE06": -49.6, "DD-PBE0": -47.6, "r²SCAN": -49.3, "PBEsol": -41.2, "PBEsol on the mesh": -40.5}, "principal_values_in_HSE06_MHz": [-522, -374, -373], "axis_of_b_in_HSE06": "0.00 -0.02 1.00"}, {"nucleus": "²⁹Si", "count": 2, "place_Å": "1.36 -1.77 0.34", "from_the_nearest_atom_with_the_most_spin_Å": 3.06, "neighbours": "3 C at 1.90 to 1.95 Å", "spin_on_each_atom": {"HSE06": 0.099, "DD-PBE0": 0.099, "r²SCAN": 0.097, "PBEsol": 0.097, "PBEsol on the mesh": 0.099}, "spin_in_its_sphere_in_HSE06": {"s": 0.006, "p": 0.021, "d": 0.011}, "isotropic_a_MHz": {"HSE06": -60.3, "DD-PBE0": -60.5, "r²SCAN": -65.3, "PBEsol": -63.3, "PBEsol on the mesh": -62.3}, "axial_b_MHz": {"HSE06": -9.76, "DD-PBE0": -9.49, "r²SCAN": -10.4, "PBEsol": -8.53, "PBEsol on the mesh": -8.91}, "principal_values_in_HSE06_MHz": [-79.8, -52.6, -48.5], "axis_of_b_in_HSE06": "0.98 -0.15 -0.16"}, {"nucleus": "¹³C", "count": 2, "place_Å": "-1.53 -1.78 2.23", "from_the_nearest_atom_with_the_most_spin_Å": 4.82, "neighbours": "4 Si at 1.87 to 1.90 Å", "spin_on_each_atom": {"HSE06": 0.035, "DD-PBE0": 0.035, "r²SCAN": 0.036, "PBEsol": 0.033, "PBEsol on the mesh": 0.034}, "spin_in_its_sphere_in_HSE06": {"s": 0.004, "p": 0.015}, "isotropic_a_MHz": {"HSE06": 29.0, "DD-PBE0": 28.0, "r²SCAN": 32.2, "PBEsol": 25.0, "PBEsol on the mesh": 21.9}, "core's_part_of_a_in_HSE06_MHz": -2.56, "axial_b_MHz": {"HSE06": 3.05, "DD-PBE0": 3.01, "r²SCAN": 3.15, "PBEsol": 2.8, "PBEsol on the mesh": 2.99}, "principal_values_in_HSE06_MHz": [35.1, 26.1, 25.8], "axis_of_b_in_HSE06": "-0.36 -0.01 0.93"}, {"nucleus": "²⁹Si", "count": 2, "place_Å": "-1.54 -1.78 -4.74", "from_the_nearest_atom_with_the_most_spin_Å": 3.06, "neighbours": "4 C at 1.88 Å", "spin_on_each_atom": {"HSE06": 0.019, "DD-PBE0": 0.019, "r²SCAN": 0.018, "PBEsol": 0.02, "PBEsol on the mesh": 0.019}, "spin_in_its_sphere_in_HSE06": {"s": 0.003, "p": 0.005, "d": 0.004}, "isotropic_a_MHz": {"HSE06": -24.9, "DD-PBE0": -24.6, "r²SCAN": -26.1, "PBEsol": -23.3, "PBEsol on the mesh": -25.5}, "axial_b_MHz": {"HSE06": -2.2, "DD-PBE0": -2.15, "r²SCAN": -2.25, "PBEsol": -1.97, "PBEsol on the mesh": -1.8}, "principal_values_in_HSE06_MHz": [-29.3, -23.1, -22.4], "axis_of_b_in_HSE06": "-0.29 -0.15 0.94"}, {"nucleus": "²⁹Si", "count": 1, "place_Å": "0.00 0.89 -4.72", "from_the_nearest_atom_with_the_most_spin_Å": 3.03, "neighbours": "4 C at 1.87 to 1.89 Å", "spin_on_each_atom": {"HSE06": 0.018, "DD-PBE0": 0.018, "r²SCAN": 0.017, "PBEsol": 0.018, "PBEsol on the mesh": 0.018}, "spin_in_its_sphere_in_HSE06": {"s": 0.003, "p": 0.004, "d": 0.004}, "isotropic_a_MHz": {"HSE06": -24.0, "DD-PBE0": -23.4, "r²SCAN": -25.3, "PBEsol": -21.1, "PBEsol on the mesh": -22.6}, "axial_b_MHz": {"HSE06": -1.92, "DD-PBE0": -1.84, "r²SCAN": -1.99, "PBEsol": -1.54, "PBEsol on the mesh": -1.56}, "principal_values_in_HSE06_MHz": [-27.8, -22.4, -21.8], "axis_of_b_in_HSE06": "0.00 0.39 0.92"}, {"nucleus": "¹³C", "count": 2, "place_Å": "-1.54 -1.79 -2.86", "from_the_nearest_atom_with_the_most_spin_Å": 1.9, "neighbours": "4 Si at 1.88 to 1.90 Å", "spin_on_each_atom": {"HSE06": 0.036, "DD-PBE0": 0.036, "r²SCAN": 0.034, "PBEsol": 0.035, "PBEsol on the mesh": 0.033}, "spin_in_its_sphere_in_HSE06": {"s": 0.002, "p": 0.013}, "isotropic_a_MHz": {"HSE06": 14.3, "DD-PBE0": 13.1, "PBEsol": 10.1, "PBEsol on the mesh": 9.86}, "core's_part_of_a_in_HSE06_MHz": -2.47, "axial_b_MHz": {"HSE06": 3.27, "DD-PBE0": 3.23, "r²SCAN": 3.21, "PBEsol": 2.98, "PBEsol on the mesh": 2.85}, "principal_values_in_HSE06_MHz": [20.8, 11.1, 10.8], "axis_of_b_in_HSE06": "0.46 0.22 0.86"}, {"nucleus": "²⁹Si", "count": 2, "place_Å": "-3.06 -2.66 2.83", "from_the_nearest_atom_with_the_most_spin_Å": 6.2, "neighbours": "4 C at 1.87 to 1.90 Å", "spin_on_each_atom": {"HSE06": 0.01, "DD-PBE0": 0.011, "r²SCAN": 0.011, "PBEsol": 0.011, "PBEsol on the mesh": 0.011}, "spin_in_its_sphere_in_HSE06": {"s": 0.002, "p": 0.003, "d": 0.001}, "isotropic_a_MHz": {"PBEsol": -17.0, "PBEsol on the mesh": -11.6}, "axial_b_MHz": {"HSE06": -1.23, "DD-PBE0": -1.22, "r²SCAN": -1.37, "PBEsol": -1.15, "PBEsol on the mesh": -1.2}, "principal_values_in_HSE06_MHz": [-19.4, -15.9, -15.5], "axis_of_b_in_HSE06": "0.80 0.59 0.11"}, {"nucleus": "¹³C", "count": 1, "place_Å": "0.00 0.90 -2.85", "from_the_nearest_atom_with_the_most_spin_Å": 1.87, "neighbours": "4 Si at 1.87 to 1.91 Å", "spin_on_each_atom": {"HSE06": 0.033, "DD-PBE0": 0.033, "r²SCAN": 0.031, "PBEsol": 0.031, "PBEsol on the mesh": 0.031}, "spin_in_its_sphere_in_HSE06": {"s": 0.002, "p": 0.012}, "isotropic_a_MHz": {"HSE06": 9.69, "DD-PBE0": 8.22, "r²SCAN": 13.0, "PBEsol": 4.1, "PBEsol on the mesh": 5.85}, "core's_part_of_a_in_HSE06_MHz": -2.48, "axial_b_MHz": {"HSE06": 3.29, "DD-PBE0": 3.25, "r²SCAN": 3.3, "PBEsol": 2.97, "PBEsol on the mesh": 2.86}, "principal_values_in_HSE06_MHz": [16.3, 6.42, 6.38], "axis_of_b_in_HSE06": "0.00 -0.54 0.84"}], "agreement_between_methods": {"about": "Each is against HSE06. The overlap is 1 − Σ|s − s′|/Σ(|s| + |s′|) over all atoms, and is 1 where their spins are the same. The counts and the mean are over the shells above that have a principal value of 5 MHz or more in HSE06, and the mean is of the changes' sizes, in the principal value whose axis lies nearest to that of HSE06's largest.", "DD-PBE0": {"overlap_of_the_atoms'_spins": 0.98, "shells_with_the_same_sign_of_a": "8 of 8", "same_strongest_shell": true, "mean_change_in_the_largest_principal_value_percent": 4}, "r²SCAN": {"overlap_of_the_atoms'_spins": 0.98, "shells_with_the_same_sign_of_a": "8 of 8", "same_strongest_shell": true, "mean_change_in_the_largest_principal_value_percent": 9}, "PBEsol": {"overlap_of_the_atoms'_spins": 0.92, "shells_with_the_same_sign_of_a": "8 of 8", "same_strongest_shell": true, "mean_change_in_the_largest_principal_value_percent": 15}}, "host_crystal": {"space_group": "P6_3mc", "primitive_cell_Å": ["3.0779 0.0000 0.0000", "-1.5390 2.6655 0.0000", "0.0000 0.0000 10.0772"], "supercell_matrix": [[0, 4, 0], [2, -1, -1], [-5, -2, 0]], "nearest_image_Å": 12.3}, "run_times": ["a rough start in PBEsol or PBEsol+U, an HSE06 relaxation, and the couplings in HSE06 and then in the three other methods, and in PBEsol on a mesh, in VASP (158 atoms): 3,284 s on 16 vCPUs (AMD EPYC)."]}